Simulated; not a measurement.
{"series": "Mo(cyclo[CCHCHCHCHCH])(C6H6)* → Mo(C6H6)* + cyclo[CCHCHCHCHCH]* (C6H6 is benzene, C6H6), on the clean faces of conductors", "what_changes": "the face", "about": "These values are gathered from the members' own records, and the series may have further members that aren't given here. A pair of members is compared in the methods that have both. The methods disagree on it if two put it in opposite orders, each by more than any stated margin, and it's otherwise too close to tell if one is within that margin. Signs are counted likewise. A percentage is null where the mean size is within the margin. Agreement between methods doesn't show that they're right.", "quantities": [{"quantity": "the reaction's energy, in eV", "methods_and_checks": ["Plane-wave PAW DFT. rev-vdW-DF2 made the structures and vibrations, from starts that learned potentials proposed, and r²SCAN+rVV10, optB88-vdW and RPBE are single points on those structures. optB88-vdW is close kin to rev-vdW-DF2, so their agreement shows little, and RPBE has no dispersion, so it binds large fragments too weakly. A star marks what is adsorbed. Each fragment is alone in its cell on a clean face, where a film that grows is crowded and rough. Energies are electronic, with no zero-point energy unless they say so. Against 9 binding energies of H, O and small molecules on Ru, Rh and Ir, derived from measurements, the mean absolute error was 0.33 eV (29% of the mean size) in rev-vdW-DF2, 0.49 (43%) in r²SCAN+rVV10, 0.33 (29%) in optB88-vdW and 0.29 (25%) in RPBE. In rev-vdW-DF2, all of them were too strong. RPBE's error is mostly that of NH₃ and two alkanes, which it binds too weakly or not at all. In rev-vdW-DF2, 7 differences between them of over 0.2 eV (0.61 on average) were 25% off, and 100% had the right sign. So rev-vdW-DF2 missed our pass mark (0.2 eV and 25%, with differences under 50% off and 85% right in sign). Trends between faces are barely tested. No measured case had a halogen, a precursor or a large ligand, or was on Mo or a compound. In all 26 whole reactions that were checked against tabulated enthalpies (of metal halides, carbonyls and RuO₄), all four methods put the way from the gaseous precursor to the film too far uphill, by a mean 1.6 to 1.9 eV a molecule (47% to 57% of the mean size). Their spread doesn't show this error, and how it's shared among the steps is unknown."], "members": [{"member": "Mo(110)", "note": "Mo(cyclo[CCHCHCHCHCH])(C6H6)* has a ring that lies on the slab, and holds its Mo by only one carbon, so it's well on the way to splitting. Mo(C6H6)* has a ring that lies on the slab, and holds its Mo by only one carbon, so it's well on the way to splitting.", "rev-vdW-DF2": 0.3, "r²SCAN+rVV10": 0.29, "optB88-vdW": 0.34, "RPBE": 0.27}, {"member": "Mo(111)", "note": "Mo(cyclo[CCHCHCHCHCH])(C6H6)* has a ring that lies on the slab, and holds its Mo by only one carbon, so it's well on the way to splitting.", "rev-vdW-DF2": -0.22, "r²SCAN+rVV10": -0.32, "optB88-vdW": -0.17, "RPBE": -0.56}, {"member": "Mo(321)", "note": "Mo(cyclo[CCHCHCHCHCH])(C6H6)* has a ring that lies on the slab, and holds its Mo by only one carbon, so it's well on the way to splitting. Mo(C6H6)* has a ring that lies on the slab, and holds its Mo by only one carbon, so it's well on the way to splitting.", "rev-vdW-DF2": 0.06, "r²SCAN+rVV10": 0.03, "optB88-vdW": 0.21, "RPBE": 0.38}, {"member": "Mo₃Si(110)", "rev-vdW-DF2": -0.59, "r²SCAN+rVV10": -0.62, "optB88-vdW": -0.45, "RPBE": -0.43}, {"member": "Mo₅Si₃(110)", "rev-vdW-DF2": -0.61, "r²SCAN+rVV10": -0.64, "optB88-vdW": -0.58, "RPBE": -0.71}, {"member": "hexagonal MoSi₂(10-11)", "rev-vdW-DF2": -0.73, "r²SCAN+rVV10": -0.74, "optB88-vdW": -0.76, "RPBE": -1.2}, {"member": "tetragonal MoSi₂(110)", "rev-vdW-DF2": 0.03, "r²SCAN+rVV10": -0.02, "optB88-vdW": 0.16, "RPBE": 0.25}, {"member": "tetragonal MoSi₂(112)", "rev-vdW-DF2": -1.55, "r²SCAN+rVV10": -1.63, "optB88-vdW": -1.39, "RPBE": -1.75}, {"member": "β-Mo₂N(001)", "note": "Mo(cyclo[CCHCHCHCHCH])(C6H6)* has a ring that lies on the slab, and holds its Mo by only one carbon, so it's well on the way to splitting.", "r²SCAN+rVV10": 0.92, "optB88-vdW": 0.67, "RPBE": 0.11}]}, {"quantity": "the barrier, as the rise from the reactants to the highest of them, the top and the products, in eV", "methods_and_checks": ["Plane-wave PAW DFT. rev-vdW-DF2 made the structures and vibrations, from starts that learned potentials proposed, and r²SCAN+rVV10, optB88-vdW and RPBE are single points on those structures. optB88-vdW is close kin to rev-vdW-DF2, so their agreement shows little, and RPBE has no dispersion, so it binds large fragments too weakly. A star marks what is adsorbed. Each fragment is alone in its cell on a clean face, where a film that grows is crowded and rough. Energies are electronic, with no zero-point energy unless they say so. Against 15 barriers of small molecules on Ru, Rh, Ir and NiAl, derived from measurements (three are those of functionals that match molecular beams, one of them RPBE), the mean absolute error was 0.41 eV (46% of the mean size) in rev-vdW-DF2, 0.50 (55%) in r²SCAN+rVV10, 0.35 (39%) in optB88-vdW and 0.16 (18%) in RPBE. On average rev-vdW-DF2 put the 7 from the gas 0.56 eV (77%) too low, the 5 splittings on the surface 0.29 eV (31%) too low and the 3 recombinations 0.28 eV (22%) too high. In rev-vdW-DF2, 29 differences between them of over 0.2 eV (0.87 on average) were 58% off, and 86% had the right sign. So rev-vdW-DF2 missed our pass mark (0.2 eV and 25%, with differences under 50% off and 85% right in sign). RPBE met it. Trends between faces are barely tested. No measured case had a halogen, a precursor or a large ligand, or was on Mo or a silicide. In all 26 whole reactions that were checked against tabulated enthalpies (of metal halides, carbonyls and RuO₄), all four methods put the way from the gaseous precursor to the film too far uphill, by a mean 1.6 to 1.9 eV a molecule (47% to 57% of the mean size). Their spread doesn't show this error, and how it's shared among the steps is unknown."], "members": [{"member": "Mo(110)", "note": "Mo(cyclo[CCHCHCHCHCH])(C6H6)* has a ring that lies on the slab, and holds its Mo by only one carbon, so it's well on the way to splitting. Mo(C6H6)* has a ring that lies on the slab, and holds its Mo by only one carbon, so it's well on the way to splitting. On a rigid slab the saddle has no imaginary mode, so its lowest one is left out of the rates.", "rev-vdW-DF2": 0.96, "r²SCAN+rVV10": 1.07, "optB88-vdW": 0.87, "RPBE": 0.87}, {"member": "Mo(111)", "note": "Mo(cyclo[CCHCHCHCHCH])(C6H6)* has a ring that lies on the slab, and holds its Mo by only one carbon, so it's well on the way to splitting.", "rev-vdW-DF2": 0.19, "r²SCAN+rVV10": 0.11, "optB88-vdW": 0.35, "RPBE": 0.38}, {"member": "Mo(321)", "note": "Mo(cyclo[CCHCHCHCHCH])(C6H6)* has a ring that lies on the slab, and holds its Mo by only one carbon, so it's well on the way to splitting. Mo(C6H6)* has a ring that lies on the slab, and holds its Mo by only one carbon, so it's well on the way to splitting. ", "rev-vdW-DF2": 0.92, "r²SCAN+rVV10": 0.97, "optB88-vdW": 0.92, "RPBE": 0.87}, {"member": "Mo₃Si(110)", "rev-vdW-DF2": 0.44, "r²SCAN+rVV10": 0.37, "optB88-vdW": 0.43, "RPBE": 0.3}, {"member": "Mo₅Si₃(110)", "r²SCAN+rVV10": 0.78, "optB88-vdW": 0.74, "RPBE": 0.98}, {"member": "hexagonal MoSi₂(10-11)", "rev-vdW-DF2": 0.06, "r²SCAN+rVV10": 0.05, "optB88-vdW": 0.03, "RPBE": 0.0}, {"member": "tetragonal MoSi₂(110)", "rev-vdW-DF2": 0.77, "r²SCAN+rVV10": 0.81, "optB88-vdW": 0.73}, {"member": "tetragonal MoSi₂(112)", "note": "On the lowest proposed path DFT couldn't converge this step's saddle, so the barrier is only an estimate, which may be too high or too low. ", "r²SCAN+rVV10": 0.77, "optB88-vdW": 0.67, "RPBE": 0.64}, {"member": "β-Mo₂N(001)", "note": "Mo(cyclo[CCHCHCHCHCH])(C6H6)* has a ring that lies on the slab, and holds its Mo by only one carbon, so it's well on the way to splitting. ", "rev-vdW-DF2": 1.77, "r²SCAN+rVV10": 1.98, "optB88-vdW": 1.78, "RPBE": 2.04}]}]}